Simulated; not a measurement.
{"formula": "CsPdHBr6", "space_group": "P-1", "property": "electric field gradients and quadrupole couplings", "method": {"name": "r²SCAN+rVV10", "program": "dft", "known_error": "In our tests on 74 crystals, 83 quadrupole couplings of various elements lay typically 10% from the measured ones, and within 25% four times in five, though small ones can be far off."}, "notes": ["The gradients are for atoms at rest. Vzz is the tensor's principal value of largest size. A coupling is the size of eQVzz/h, for the isotope's tabulated quadrupole moment Q (Stone, IAEA, INDC(NDS)-0833, 2021). A site's number counts its element's sites in the structure's order.", "Our tests had no ²H."], "caution": "The crystal's structure or ground state is in some doubt; see the notes after the results.", "values": {"sites": {"Cs": {"Vzz_1e21_V_per_m2": -4.16, "asymmetry": 0.67, "isotope": "133Cs", "quadrupole_coupling_size_MHz": 0.345, "highest_NQR_line_MHz": 0.07}, "Pd": {"Vzz_1e21_V_per_m2": null}, "H": {"Vzz_1e21_V_per_m2": 0.47, "asymmetry": 0.27, "isotope": "2H", "quadrupole_coupling_size_MHz": 0.032, "highest_NQR_line_MHz": 0.026}, "Br1": {"Vzz_1e21_V_per_m2": 56.1, "asymmetry": 0.04, "Vzz_axis": "towards a neighbouring Pd", "isotope": "79Br", "quadrupole_coupling_size_MHz": 419, "highest_NQR_line_MHz": 209}, "Br2": {"Vzz_1e21_V_per_m2": 56.9, "asymmetry": 0.06, "Vzz_axis": "towards a neighbouring Pd", "isotope": "79Br", "quadrupole_coupling_size_MHz": 425, "highest_NQR_line_MHz": 213}, "Br3": {"Vzz_1e21_V_per_m2": -43.3, "asymmetry": 0.73, "Vzz_axis": "at 90° to the line to its nearest atom, an H", "isotope": "79Br", "quadrupole_coupling_size_MHz": 323, "highest_NQR_line_MHz": 175}}}, "structure": {"cell": {"a": 6.365, "b": 6.706, "c": 7.848, "alpha": 102.62, "beta": 106.36, "gamma": 112.61}, "sites": [["Cs", "1a", 0, 0, 0], ["Pd", "1g", 0, 0.5, 0.5], ["H", "1h", 0.5, 0.5, 0.5], ["Br", "2i", 0.0862, 0.5784, 0.2237], ["Br", "2i", 0.3635, 0.8828, 0.7207], ["Br", "2i", 0.2688, 0.3104, 0.542]], "relaxed_in": "r²SCAN+rVV10", "starting_structure": "a calculated one from the Alexandria database"}, "ground_state": {"method": "r²SCAN+rVV10", "program": "dft", "energy_above_hull_meV_per_atom": 54, "magnetic_order": "none"}, "notes_on_the_results": {"notes": ["In 10²¹ V/m², Vzz comes out as +4.58 (asymmetry 0.30) at Pd. That isn't given as a value, since it's what is left of large parts that cancel, on which our codes have disagreed.", "By Löwdin's projections, Br1's p orbital along the axis of Vzz holds 1.46 electrons, and the two across it 1.91 each on average; Br2's p orbital along the axis of Vzz holds 1.46 electrons, and the two across it 1.92 each on average; Br3's p orbital along the axis of Vzz holds 1.95 electrons, and the two across it 1.57 each on average. These counts move charge from anions to cations, so they compare only between sites with like neighbours, and to about 0.03 electron. In our tests such counts followed large changes of a gradient, but not always those of about 10%.", "The remaining notes are on the crystal's structure and ground state.", "In our tests on compounds of Rh, Ir, Pd, Pt or Au with oxygen or a halogen, so narrow a gap in r²SCAN+rVV10 was typically 45 to 65% narrower than HSE06's, which may itself be too wide."]}, "run_times": {"this_property": ["r²SCAN+rVV10 single point with electric field gradients (9 atoms, 144 k-points): 5 s on 16 vCPUs (AMD EPYC).", "r²SCAN+rVV10 single point (9 atoms, 144 k-points): 18 s on 16 vCPUs (Intel Xeon).", "Together these used 6.1 vCPU-minutes."]}}